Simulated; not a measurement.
{"formula": "Mg2Rh3Te", "space_group": "P-3m1", "property": "plasma frequency and Fermi velocity", "method": {"name": "r²SCAN", "program": "The DFT code and BoltzTraP2 26.3.1", "known_error": "In our tests on 28 metals, its plasma frequencies missed the measured ones by 13% in the median and were mostly too high, most of all in the magnets Fe and FeSn, at 1.7 and 2.6 times the measured."}, "notes": ["BoltzTraP2 interpolated the bands from 606 irreducible k-points. The sums over the Fermi surface are at 300 K, without spin–orbit coupling. The plasma frequency is Drude's, unscreened. All electrons are taken to have one mean free path λ, which isn't calculated. Correlations that make electrons heavier are left out.", "These are the figures of the magnetic order that is given, and can change much with that order.", "The remaining notes are on the crystal's structure and ground state.", "The magnetic orders were compared without spin–orbit coupling, which is strong on Rh, and can change which is lowest."], "caution": "The crystal's structure or ground state is in some doubt; see the notes after the results.", "values": {"plasma_frequency_eV": 3.45, "rms_fermi_velocity_1e5_m_per_s": 3.68, "resistivity_times_mean_free_path_1e-16_ohm_m2": 16.9, "lowest_plasma_frequency_eV": 3.38, "highest_plasma_frequency_eV": 3.57, "resistivity_times_mean_free_path_along_best_axis_1e-16_ohm_m2": 16.4, "resistivity_times_mean_free_path_along_worst_axis_1e-16_ohm_m2": 17.1, "spin_polarisation_of_current_percent": 50}, "structure": {"cell": {"a": 4.464, "c": 5.409}, "sites": [["Mg", "2d", "1/3", "2/3", 0.1478], ["Rh", "1a", 0, 0, 0], ["Rh", "2d", "1/3", "2/3", 0.6549], ["Te", "1b", 0, 0, 0.5]], "relaxed_in": "r²SCAN", "starting_structure": "a calculated one from the Open Quantum Materials Database"}, "ground_state": {"method": "r²SCAN", "program": "dft", "energy_above_hull_meV_per_atom": 81, "magnetic_order": "ferromagnetic"}, "notes_on_the_results": {"notes": ["The plasma frequency is 3.38 eV in the ab plane and 3.57 along c, with a root mean square of 3.45.", "The resistivity times λ is 17.1 × 10⁻¹⁶ Ω m² in the ab plane and 16.4 along c, with a harmonic mean of 16.9.", "The mean plasma frequency is 2.98 eV for the majority spin and 1.72 eV for the minority spin, which add in squares. In these sums the two spins have 0.31 and 0.21 states per eV and atom, with root-mean-square velocities of 4.11 and 2.91 × 10⁵ m/s. With one relaxation time, the current's spin polarisation is 50%, in favour of the majority spin.", "The remaining notes are on the crystal's structure and ground state.", "DFT often gives a metal weak moments that the real one lacks, so this one's may not be real."]}, "run_times": {"this_property": ["r²SCAN single point with band energies, 5 runs (6 atoms, 972 k-points, spin-polarised): from 10 s (bands at 101 k-points) to 19 s (bands at 606 k-points) on 16 vCPUs (AMD EPYC), summing to 74 s.", "BoltzTraP2, band interpolation and Boltzmann transport, 3 runs (6 atoms): from 11 s (9 bands, 101 irreducible k-points) to 13 s (10 bands, 606 irreducible k-points) on 4 vCPUs (AMD EPYC), summing to 36 s.", "Together these used 22 vCPU-minutes."]}}